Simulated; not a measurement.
{"formula": "BiGaIr2S6", "space_group": "P2_1/m", "property": "point defect", "of": {"defect": "Gd on Bi's site"}, "method": {"name": "DD-RSH-CAM supercell at one k-point, with the atoms held where r²SCAN left them after a search in PBEsol, and corrected for its size, with the 4f electrons of Gd held in the core, as many as Gd³⁺ has", "program": "VASP 6.6.1, with our DFT code for the band gap and the permittivities, and pydefect 0.10.1 for the correction", "known_error": "This sort of defect wasn't checked systematically, but donors' levels deeper than 0.1 eV were 0.4 eV from measured ones on average, and anion vacancies' 0.2 eV; any level at which the 4f shell of Gd gains or loses an electron is missing, and so is any charge that needs one."}, "notes": ["Charges from +2 to −2 were calculated, in a supercell of 60 atoms whose images lie 10.6 Å apart. There, at one mean-value k-point, away from Γ, VASP relaxed 15 defect structures with PBEsol, and then, with r²SCAN, the best at each charge that the defect held. A relaxation stops, often at its first step in the second functional, once it is predicted to gain under 4 meV more in the first or 8 meV in the second, and that gain is counted. One that runs out of steps may have up to 50 meV left. The size correction (after Kumagai and Oba) uses a static permittivity of 13 to 26 by axis.", "The 4f electrons of Gd are held in the core, so any band edge, level or trapping that they would bring is left out.", "An electron that might trap itself beside it wasn't sought. Only the nearest neighbours are listed, so longer bonds may be left out."], "caution": "The crystal's structure or ground state is in some doubt; see the notes after the results.", "structure": {"cell": {"a": 10.56, "b": 3.683, "c": 11.565, "beta": 116.24}, "sites": [["Bi", "2e", 0.0995, 0.25, 0.372], ["Ga", "2e", 0.6623, 0.25, 0.9211], ["Ir", "2e", 0.2516, 0.25, 0.7526], ["Ir", "2e", 0.4572, 0.25, 0.3532], ["S", "2e", 0.0499, 0.25, 0.7963], ["S", "2e", 0.2537, 0.25, 0.1446], ["S", "2e", 0.4587, 0.25, 0.7228], ["S", "2e", 0.6322, 0.25, 0.5699], ["S", "2e", 0.6399, 0.25, 0.107], ["S", "2e", 0.8554, 0.25, 0.3917]], "relaxed_in": "r²SCAN", "starting_structure": "a calculated one from the Open Quantum Materials Database"}, "values": {"host_band_gap_eV": 1.76, "stable_charges": [0], "transition_levels": []}, "ground_state": {"method": "r²SCAN", "program": "our DFT code", "energy_above_hull_meV_per_atom": 28, "magnetic_order": "none"}, "notes_on_the_results": {"notes": ["VASP then ran DD-RSH-CAM on one of the defect's structures and on the perfect cell, with the atoms held. Those are the states that were stable in r²SCAN or might become so, and the hybrid hasn't tested any other charge. The valence-band top is the perfect cell's highest level, moved by r²SCAN's step from its k-point to the true top, and the gap of 1.8 eV is DD-RSH-CAM's by our DFT code. These values leave out spin–orbit coupling, which narrows the ground state's gap by 0.07 eV. DD-RSH-CAM's share of exact exchange falls from 100% at short range to 9% at long range, which is the inverse of the crystal's electronic permittivity, and is half way between at 0.4 Å. Where a band edge is made of d levels whose shell isn't full, DD-RSH-CAM's gap can be far too wide: by 1 to 3 eV in the monoxides from MnO to NiO (Liu et al., 2020, J. Phys.: Condens. Matter 32, 015502). In our tests it is 0.7 eV too wide in TiO₂, whose shell is empty, and in LiCoO₂, whose cobalt has no moment, it is 6.5 eV where HSE06 gives 4.2.", "The defect is neutral at every Fermi level, with no level found in the gap. No positive state was found to be stable in the gap. No negative state was found to be stable in the gap.", "Counting from the valence-band top, the study from r²SCAN's energies, in HSE06's gap of 1.6 eV, has no level in the gap.", "At a charge of 0, it has 7 S at 2.77 to 2.97 Å, where Bi had 7 S at 2.64 to 3.19 Å, and lies 0.3 Å off the site.", "The remaining notes are on the crystal's structure and ground state.", "Spin–orbit coupling narrows the gap in r²SCAN little, if at all. In our tests on such compounds of Pb, Bi or Po, that gap was typically 20 to 30% narrower than HSE06's, which may itself be too wide."]}, "run_times": {"this_property": ["Our DFT code, r²SCAN DFPT permittivity and Born charges with their ground state (20 atoms, 70 k-points, further k-points of its own for the field's response): 2.6 min on 16 vCPUs (AMD EPYC).", "Our DFT code, RPA@r²SCAN dielectric matrix at one q-point with its ground state (20 atoms, 3 k-points, 1,683 empty bands, 150 eV screening cutoff): 69 s on 16 vCPUs (AMD EPYC).", "Our DFT code, DD-RSH-CAM single point (20 atoms, 48 k-points): 2.6 min on 32 vCPUs (AMD EPYC).", "Our DFT code, DD-RSH-CAM's screened stand-in single point with band energies (20 atoms, 48 k-points, bands at 4 k-points): 3.7 min on 32 vCPUs (AMD EPYC).", "Our DFT code, r²SCAN single point (20 atoms, 24 k-points): 22 s on 4 vCPUs (AMD EPYC).", "Our DFT code, r²SCAN single point (20 atoms, 100 k-points): 16 s on 16 vCPUs (AMD EPYC).", "Our DFT code, HSE06 single point with band energies (20 atoms, 48 k-points, bands at 4 k-points): 3.1 min on 32 vCPUs (AMD EPYC).", "Our DFT code, r²SCAN single point with band energies (20 atoms, 70 k-points, bands at 4 k-points): 10 s on 16 vCPUs (AMD EPYC).", "Our DFT code, r²SCAN DFPT Γ-point phonons, permittivity and Born charges with their ground state (20 atoms, 70 k-points, further k-points of its own for the field's response): 3.5 min on 16 vCPUs (AMD EPYC).", "pydefect, finite-size charge corrections, 12 runs: 2 to 3 s each on 4 vCPUs (AMD EPYC), summing to 31 s.", "Its runs, timed or not, include those on the perfect crystal, and the semilocal search for the defect's structures."]}}